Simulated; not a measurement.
{"series": "Ions by the loss of Br from BBrₙ, in the gas", "what_changes": "the number of Br ligands, n", "about": "These values are gathered from the members' own records, and the series may have further members that aren't given here. A pair of members is compared in the methods that have both. The methods disagree on it if two put it in opposite orders, each by more than any stated margin, and it's otherwise too close to tell if one is within that margin. Signs are counted likewise. A percentage is null where the mean size is within the margin. Agreement between methods doesn't show that they're right.", "quantities": [{"quantity": "the threshold at 0 K of dissociative attachment, with the electron on what is lost, in eV", "methods_and_checks": ["A threshold is the least energy that an electron has to bring for the parts at rest, with no barrier or resonance calculated, and a negative one means that the step gives out energy. Single points in PySCF, in a triple-zeta basis with diffuse functions (quadruple zeta for CCSD(T)), on ωB97X-D3(BJ) structures, with a shared spin–orbit shift and, unless the value is vertical, zero-point energy. A member may never have been made. Each ion has the lowest form that any start reached. Other isomers weren't searched for, and may lie lower. Thresholds of attachment aren't checked against measurements."], "members": [{"member": "e⁻ + BBr → B + Br⁻", "ωB97M-V": 1.14, "PBE0-D3(BJ)": 1.15, "r²SCAN-D4": 1.12, "B2GP-PLYP-D3(BJ)": 1.03, "CCSD(T)": 1.06}, {"member": "e⁻ + BBr2 → BBr + Br⁻", "ωB97M-V": -0.61, "PBE0-D3(BJ)": -0.17, "r²SCAN-D4": -0.1, "B2GP-PLYP-D3(BJ)": -0.37, "CCSD(T)": -0.64}, {"member": "e⁻ + BBr3 → BBr2 + Br⁻", "ωB97M-V": 1.02, "PBE0-D3(BJ)": 0.93, "r²SCAN-D4": 0.8, "B2GP-PLYP-D3(BJ)": 0.96, "CCSD(T)": 0.93}], "agreement": {"margin": 0.05, "all methods": {"on_each_member's_sign": {"agree": 3, "disagree": 0}, "on_each_pair's_order": {"agree": 3, "disagree": 0}}, "PBE0-D3(BJ) against ωB97M-V": {"on_each_member's_sign": {"agree": 3, "disagree": 0}, "on_each_pair's_order": {"agree": 3, "disagree": 0}, "mean_difference": 0.12, "mean_absolute_difference_as_percent_of_the_mean_size": 19.5, "mean_absolute_difference_in_changes_between_members_as_percent_of_their_mean_size": 30.3}, "r²SCAN-D4 against ωB97M-V": {"on_each_member's_sign": {"agree": 3, "disagree": 0}, "on_each_pair's_order": {"agree": 3, "disagree": 0}, "mean_difference": 0.09, "mean_absolute_difference_as_percent_of_the_mean_size": 27.1, "mean_absolute_difference_in_changes_between_members_as_percent_of_their_mean_size": 41.7}, "B2GP-PLYP-D3(BJ) against ωB97M-V": {"on_each_member's_sign": {"agree": 3, "disagree": 0}, "on_each_pair's_order": {"agree": 3, "disagree": 0}, "mean_difference": 0.0233, "mean_absolute_difference_as_percent_of_the_mean_size": 14.8, "mean_absolute_difference_in_changes_between_members_as_percent_of_their_mean_size": 20.0}, "CCSD(T) against ωB97M-V": {"on_each_member's_sign": {"agree": 3, "disagree": 0}, "on_each_pair's_order": {"agree": 3, "disagree": 0}, "mean_difference": -0.0667, "mean_absolute_difference_as_percent_of_the_mean_size": 7.2, "mean_absolute_difference_in_changes_between_members_as_percent_of_their_mean_size": 3.4}}}, {"quantity": "the threshold at 0 K of dissociative ionisation, in eV", "methods_and_checks": ["A threshold is the least energy that an electron has to bring for the parts at rest, with no barrier or resonance calculated, and a negative one means that the step gives out energy. Single points in PySCF, in a triple-zeta basis with diffuse functions (quadruple zeta for CCSD(T)), on ωB97X-D3(BJ) structures, with a shared spin–orbit shift and, unless the value is vertical, zero-point energy. A member may never have been made. Each ion has the lowest form that any start reached. Other isomers weren't searched for, and may lie lower. The check that follows covers only the members that are marked as within it. On 16 measured thresholds of dissociative ionisation (of halomethanes, three hydrides and three carbonyls), ωB97M-V is off by a mean of 0.25 eV (2.1%), which passes the limit of 3% that was set beforehand, as do its trends."], "members": [{"member": "e⁻ + BBr → B⁺ + Br + 2 e⁻", "ωB97M-V": 12.62, "PBE0-D3(BJ)": 13.05, "r²SCAN-D4": 13.2, "B2GP-PLYP-D3(BJ)": 12.73, "CCSD(T)": 12.55}, {"member": "e⁻ + BBr2 → BBr⁺ + Br + 2 e⁻", "ωB97M-V": 12.31, "PBE0-D3(BJ)": 12.55, "r²SCAN-D4": 12.53, "B2GP-PLYP-D3(BJ)": 12.34, "CCSD(T)": 12.34}, {"member": "e⁻ + BBr3 → BBr2⁺ + Br + 2 e⁻", "ωB97M-V": 11.26, "PBE0-D3(BJ)": 11.41, "r²SCAN-D4": 11.37, "B2GP-PLYP-D3(BJ)": 11.26, "CCSD(T)": 11.31}], "agreement": {"margin": 0.05, "all methods": {"on_each_member's_sign": {"agree": 3, "disagree": 0}, "on_each_pair's_order": {"agree": 3, "disagree": 0}}, "PBE0-D3(BJ) against ωB97M-V": {"on_each_member's_sign": {"agree": 3, "disagree": 0}, "on_each_pair's_order": {"agree": 3, "disagree": 0}, "mean_difference": 0.273, "mean_absolute_difference_as_percent_of_the_mean_size": 2.3, "mean_absolute_difference_in_changes_between_members_as_percent_of_their_mean_size": 20.6}, "r²SCAN-D4 against ωB97M-V": {"on_each_member's_sign": {"agree": 3, "disagree": 0}, "on_each_pair's_order": {"agree": 3, "disagree": 0}, "mean_difference": 0.303, "mean_absolute_difference_as_percent_of_the_mean_size": 2.5, "mean_absolute_difference_in_changes_between_members_as_percent_of_their_mean_size": 34.6}, "B2GP-PLYP-D3(BJ) against ωB97M-V": {"on_each_member's_sign": {"agree": 3, "disagree": 0}, "on_each_pair's_order": {"agree": 3, "disagree": 0}, "mean_difference": 0.0467, "mean_absolute_difference_as_percent_of_the_mean_size": 0.4, "mean_absolute_difference_in_changes_between_members_as_percent_of_their_mean_size": 8.1}, "CCSD(T) against ωB97M-V": {"on_each_member's_sign": {"agree": 3, "disagree": 0}, "on_each_pair's_order": {"agree": 3, "disagree": 0}, "mean_difference": 0.00333, "mean_absolute_difference_as_percent_of_the_mean_size": 0.4, "mean_absolute_difference_in_changes_between_members_as_percent_of_their_mean_size": 8.8}}}, {"quantity": "the threshold at 0 K of dissociative attachment, with the electron on what remains, in eV", "methods_and_checks": ["A threshold is the least energy that an electron has to bring for the parts at rest, with no barrier or resonance calculated, and a negative one means that the step gives out energy. Single points in PySCF, in a triple-zeta basis with diffuse functions (quadruple zeta for CCSD(T)), on ωB97X-D3(BJ) structures, with a shared spin–orbit shift and, unless the value is vertical, zero-point energy. A member may never have been made. Each ion has the lowest form that any start reached. Other isomers weren't searched for, and may lie lower. Thresholds of attachment aren't checked against measurements."], "members": [{"member": "e⁻ + BBr → B⁻ + Br", "ωB97M-V": 4.05, "PBE0-D3(BJ)": 3.95, "r²SCAN-D4": 3.87, "B2GP-PLYP-D3(BJ)": 4.04, "CCSD(T)": 4.07}, {"member": "e⁻ + BBr2 → BBr⁻ + Br", "ωB97M-V": 2.49, "PBE0-D3(BJ)": 2.73, "r²SCAN-D4": 2.79, "B2GP-PLYP-D3(BJ)": 2.65, "CCSD(T)": 2.45}, {"member": "e⁻ + BBr3 → BBr2⁻ + Br", "ωB97M-V": 2.56, "PBE0-D3(BJ)": 2.75, "r²SCAN-D4": 2.74, "B2GP-PLYP-D3(BJ)": 2.7, "CCSD(T)": 2.47}], "agreement": {"margin": 0.05, "all methods": {"on_each_member's_sign": {"agree": 3, "disagree": 0}, "on_each_pair's_order": {"agree": 2, "disagree": 0, "too_close_to_tell": 1}}, "PBE0-D3(BJ) against ωB97M-V": {"on_each_member's_sign": {"agree": 3, "disagree": 0}, "on_each_pair's_order": {"agree": 2, "disagree": 0, "too_close_to_tell": 1}, "mean_difference": 0.11, "mean_absolute_difference_as_percent_of_the_mean_size": 5.8, "mean_absolute_difference_in_changes_between_members_as_percent_of_their_mean_size": 21.8}, "r²SCAN-D4 against ωB97M-V": {"on_each_member's_sign": {"agree": 3, "disagree": 0}, "on_each_pair's_order": {"agree": 2, "disagree": 0, "too_close_to_tell": 1}, "mean_difference": 0.1, "mean_absolute_difference_as_percent_of_the_mean_size": 7.3, "mean_absolute_difference_in_changes_between_members_as_percent_of_their_mean_size": 30.8}, "B2GP-PLYP-D3(BJ) against ωB97M-V": {"on_each_member's_sign": {"agree": 3, "disagree": 0}, "on_each_pair's_order": {"agree": 2, "disagree": 0, "too_close_to_tell": 1}, "mean_difference": 0.0967, "mean_absolute_difference_as_percent_of_the_mean_size": 3.4, "mean_absolute_difference_in_changes_between_members_as_percent_of_their_mean_size": 10.9}, "CCSD(T) against ωB97M-V": {"on_each_member's_sign": {"agree": 3, "disagree": 0}, "on_each_pair's_order": {"agree": 2, "disagree": 0, "too_close_to_tell": 1}, "mean_difference": -0.0367, "mean_absolute_difference_as_percent_of_the_mean_size": 1.6, "mean_absolute_difference_in_changes_between_members_as_percent_of_their_mean_size": 7.1}}}]}